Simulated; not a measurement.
{"formula": "BaCd2As2S6", "space_group": "Cmce", "property": "refractive index and optical absorption", "method": {"name": "r²SCAN+rVV10 by independent particles, moved to HSE06's gap, without excitons, local fields, phonons or spin–orbit coupling", "program": "dft", "known_error": "In our tests on 54 crystals with direct gaps over 1.2 eV, it missed the refractive index measured below the gap by 3% on average, while Abbe numbers were about a quarter too high, and absorption near the edge was often only half the measured."}, "notes": ["Local fields, which are strong in a molecule or a molecular ion, would lower the index most along its bonds, and can halve the birefringence.", "The onsets share the error of HSE06's gap. In our tests on 150 semiconductors to which it gave 1 to 4 eV, HSE06 missed the measured gap by 0.3 eV on average, and was up to about 1 eV too narrow in ionic ones.", "Coordinates of k are in the reciprocal axes of the conventional cell.", "The remaining notes are on the crystal's structure and ground state.", "The gap in r²SCAN+rVV10 is typically 20 to 30% too narrow, by our tests."], "structure": {"cell": {"a": 7.97, "b": 7.888, "c": 17.008}, "sites": [["Ba", "4a", 0, 0, 0], ["Cd", "8e", 0.25, 0.246, 0.25], ["As", "8f", 0, 0.0223, 0.605], ["S", "8f", 0, 0.0237, 0.2629], ["S", "16g", 0.2175, 0.2045, 0.6014]], "relaxed_in": "r²SCAN+rVV10", "starting_structure": "a calculated one from the Open Quantum Materials Database"}, "values": {"refractive_index_at_long_wavelengths": 2.48, "electronic_permittivity": 6.16, "refractive_index_at_589_nm": 2.65, "refractive_index_at_589_nm_by_polarisation": {"along a": 2.74, "along b": 2.61, "along c": 2.59}, "birefringence_at_long_wavelengths": 0.118, "birefringence_at_589_nm": 0.154, "abbe_number": null, "onset_of_direct_absorption_at_1_per_μm_eV": 2.77, "onset_above_band_gap_eV": 0.34, "onset_of_direct_absorption_at_10_per_μm_eV": 3.44, "direct_absorption_at_589_nm_per_μm": 0, "efficiency_of_an_ideal_solar_cell_0.5_μm_thick_by_direct_absorption_percent": 6.3}, "ground_state": {"method": "r²SCAN+rVV10", "program": "dft", "energy_above_hull_meV_per_atom": 0, "magnetic_order": "none"}, "notes_on_the_results": {"notes": ["Every transition is moved up by 0.64 eV, which makes the least direct gap 2.51 eV, as in HSE06. The band gap in HSE06 is 2.44 eV, and without phonons nothing is absorbed between the two.", "The transition across r²SCAN+rVV10's least direct gap, at the zone-boundary point k = (1, 0, 0), is forbidden or nearly so: its Kane energy 2|p|²/m is under 0.01 eV. The first transition at that point whose mean Kane energy is 1 eV or more lies 0.85 eV higher.", "Some polarisation reaches 1 per μm at 2.73 eV, and at 3.14 eV all of them do, a spread of 0.41 eV. By axis, it is first reached at 2.95 eV along a, 2.73 eV along b and 3.14 eV along c.", "Up to 10 eV, the mean ε₂, smoothed by 0.1 eV, has peaks of 7.3 at 4.7 eV and 8.5 at 6.7 eV.", "The mean index rises by 0.1587 from 656 to 486 nm, for an Abbe number of 10.4, which doesn't count, since the crystal absorbs at or near those wavelengths.", "Sunlight (AM1.5G) offers 7.0 mA/cm² above the band gap of 2.44 eV, of which a film 500 nm thick on a mirror, with no reflection at its front, absorbs 3.3 by direct transitions. With only the radiative loss of a perfect absorber with that gap, a film's efficiency would be 6.3%."]}, "run_times": {"this_property": ["HSE06 single point with band energies (22 atoms, 16 k-points, bands at 6 k-points): 81 s on 16 vCPUs (Intel Xeon).", "r²SCAN+rVV10 single point with independent-particle optics (22 atoms, 32 k-points, 16-point k-mesh for the optics, 224 bands, k·p interpolation between the k-points): 3.0 min on 4 vCPUs (Intel Xeon).", "r²SCAN+rVV10 single point with independent-particle optics (22 atoms, 32 k-points, 1 k-point for the optics, 48 empty bands): 76 s on 4 vCPUs (Intel Xeon).", "Together these used 39 vCPU-minutes."]}}